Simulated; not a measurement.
{"formula": "ZrO2", "space_group": "Pbca", "property": "electric field gradients and quadrupole couplings", "method": {"name": "r²SCAN", "program": "dft", "known_error": "In our tests on 74 crystals, 83 quadrupole couplings of various elements lay typically 10% from the measured ones, and within 25% four times in five, though small ones can be far off."}, "notes": ["The gradients are for atoms at rest. Vzz is the tensor's principal value of largest size. A coupling is the size of eQVzz/h, for the isotope's tabulated quadrupole moment Q (Stone, IAEA, INDC(NDS)-0833, 2021). A site's number counts its element's sites in the structure's order.", "The remaining notes are on the crystal's structure and ground state.", "A crystal with this formula and space group has been made, but this one began from another, predicted structure, and needn't have the same arrangement of atoms.", "The gap in r²SCAN is typically 20 to 30% too narrow, by our tests."], "caution": "Some of these results are doubtful; see the notes after them.", "structure": {"cell": {"a": 5.206, "b": 5.327, "c": 10.224}, "sites": [["Zr", "8c", 0.0413, 0.1583, 0.1381], ["O", "8c", 0.1721, 0.6636, 0.5322], ["O", "8c", 0.2481, 0.5877, 0.7751]], "relaxed_in": "r²SCAN", "starting_structure": "a calculated one from the Alexandria database"}, "values": {"sites": {"Zr": {"Vzz_1e21_V_per_m2": 5.1, "asymmetry": 0.3, "isotope": "91Zr", "quadrupole_coupling_size_MHz": 21.7, "highest_NQR_line_MHz": 6.4}, "O1": {"Vzz_1e21_V_per_m2": 1.08, "asymmetry": 0.94, "Vzz_axis": "towards a neighbouring Zr", "isotope": "17O", "quadrupole_coupling_size_MHz": 0.67, "highest_NQR_line_MHz": 0.179}, "O2": {"Vzz_1e21_V_per_m2": 1.43, "asymmetry": 0.29, "Vzz_axis": "at 63° to its shortest bond (to Zr)", "isotope": "17O", "quadrupole_coupling_size_MHz": 0.886, "highest_NQR_line_MHz": 0.261}}}, "ground_state": {"method": "r²SCAN", "program": "dft", "energy_above_hull_meV_per_atom": 9, "magnetic_order": "none"}, "notes_on_the_results": {"notes": ["By Löwdin's projections, O1's p orbital along the axis of Vzz holds 1.62 electrons, and the two across it 1.68 each on average; O2's p orbital along the axis of Vzz holds 1.66 electrons, and the two across it 1.68 each on average. These counts move charge from anions to cations, so they compare only between sites with like neighbours, and to about 0.03 electron. In our tests an imbalance of under 0.2 electron followed the gradient poorly.", "Where the asymmetry is near 1, Vzz's sign and axis say little.", "The remaining notes are on the crystal's structure and ground state.", "The crystal lies 9 meV per atom above another structure of this formula, a measured one (COD 2300296) in space group P2_1/c."]}, "run_times": {"this_property": ["r²SCAN single point with electric field gradients (24 atoms, 144 k-points): 7 s on 16 vCPUs (AMD EPYC).", "r²SCAN single point (24 atoms, 144 k-points): 10 s on 16 vCPUs (AMD EPYC).", "Together these used 4.5 vCPU-minutes."]}}